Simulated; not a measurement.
{"formula": "CaTi5O11", "space_group": "Pnma", "property": "surface energy and band edges", "of": {"face": "(0 1 0)", "termination": "O, with O at 0.16 Å and Ti2O at 0.56 Å beneath it as cut"}, "method": {"name": "r²SCAN on a slab, with HSE06 for the band edges that are marked so", "program": "dft", "known_error": "In our tests on ten faces, ionisation energies were on average 0.4 eV off in HSE06 and 0.8 in r²SCAN, and up to 1.1 and 1.7 too low (MgO), and seven faces' affinities 0.3 and 0.4 eV off on average, and up to 0.9 and 1.2; the surface energy is untested."}, "notes": ["The cut breaks 17.6 Ti–O (2.19 to 2.31 Å) bonds per nm², for the two new faces together.", "The slab is bare and stoichiometric. A learned potential (PET-OMat) chose its cut and starting positions, from which r²SCAN relaxed it, with its middle held. A reconstruction may have been missed.", "The remaining notes are on the crystal's structure and ground state.", "In a wide-gap oxide of Ti, V, Nb, Ta, Mo or W, the gap in r²SCAN is typically 0 to 15% below the measured edge of absorption, by our tests."], "structure": {"cell": {"a": 12.047, "b": 17.791, "c": 3.767}, "sites": [["Ca", "4c", 0.1191, 0.25, 0.0066], ["Ti", "4c", 0.4067, 0.25, 0.9729], ["Ti", "8d", 0.0668, 0.0775, 0.5004], ["Ti", "8d", 0.2283, 0.5752, 0.5007], ["O", "4c", 0.4235, 0.25, 0.5015], ["O", "8d", 0.0456, 0.1779, 0.5013], ["O", "8d", 0.0793, 0.5452, 0.5003], ["O", "8d", 0.1063, 0.0765, 0.0007], ["O", "8d", 0.2097, 0.675, 0.4993], ["O", "8d", 0.2403, 0.0544, 0.5006]], "relaxed_in": "r²SCAN", "starting_structure": "a calculated one from the Materials Cloud three-dimensional crystals database, as copied in the data set Massive Atomic Diversity", "slab": {"atoms": 136, "thickness_A": 35.6, "surface_cell": {"a": 3.77, "b": 12.05, "gamma": 90.0}}}, "values": {"surface_energy_J_per_m2": 0.57, "ionisation_energy_eV": 7.17, "electron_affinity_eV": 4.15, "ionisation_energy_hse06_eV": 7.86, "electron_affinity_hse06_eV": 3.69, "gap_at_face_eV": 3.02, "tensile_surface_stress_averaged_over_directions_N_per_m": 3.9, "outer_atoms_move_out_from_slab_middle_A": {"O": 0.03}}, "ground_state": {"method": "r²SCAN", "program": "dft", "energy_above_hull_meV_per_atom": 1, "magnetic_order": "none"}, "run_times": {"this_property": ["The learned potential PET-OMat, first guess at the structure, which DFT may not use (68 atoms): 14 s on 4 vCPUs (AMD EPYC).", "The learned potential PET-OMat, screening and relaxations of candidate slabs, 5 runs: from 11 s (at most 128 atoms) to 7.0 min (at most 200 atoms, 4 faces) on 16 vCPUs, summing to 15 min.", "r²SCAN relaxation in a fixed cell, 6 runs (cell with vacuum): from 32 s (68 atoms, 5 k-points, 8 steps) to 4.3 min (204 atoms, 5 k-points, 9 steps) on 16 vCPUs (AMD EPYC), summing to 9.8 min.", "r²SCAN single point, 11 runs: from 17 s (68 atoms, 4 k-points, cell with vacuum) to 1.9 min (204 atoms, 6 k-points, cell with vacuum) on 16 vCPUs (AMD EPYC), summing to 9.8 min.", "r²SCAN single point (68 atoms, 4 k-points, cell with vacuum): 39 s on 4 vCPUs (AMD EPYC).", "r²SCAN single point with band energies, 5 runs: from 14 s (68 atoms, 10 k-points, bands at 1 k-point) to 4.1 min (204 atoms, 6 k-points, bands at 16 k-points, cell with vacuum) on 16 vCPUs (AMD EPYC), summing to 10 min.", "HSE06 single point with band energies (68 atoms, 10 k-points, bands at 5 k-points): 69 s on 32 vCPUs (AMD EPYC).", "HSE06 single point, 2 runs (68 atoms, 4 k-points, cell with vacuum): 10 to 18 min each on 16 vCPUs (AMD EPYC).", "HSE06 single point (136 atoms, 4 k-points, cell with vacuum): 2.5 h on 32 vCPUs (Intel Xeon).", "Together these used 99 vCPU-hours.", "These runs were for 3 cuts of its faces together."]}}